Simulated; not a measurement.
{"formula": "CaSc3Pt4", "space_group": "P4/mmm", "property": "plasma frequency and Fermi velocity", "method": {"name": "r²SCAN", "program": "The DFT code and BoltzTraP2 26.3.1", "known_error": "In our tests on 28 metals, its plasma frequencies missed the measured ones by 13% in the median and were mostly too high, most of all in the magnets Fe and FeSn, at 1.7 and 2.6 times the measured."}, "notes": ["BoltzTraP2 interpolated the bands from 354 irreducible k-points. The sums over the Fermi surface are at 300 K, without spin–orbit coupling. The plasma frequency is Drude's, unscreened. All electrons are taken to have one mean free path λ, which isn't calculated. Correlations that make electrons heavier are left out."], "caution": "The crystal's structure or ground state is in some doubt; see the notes after the results.", "values": {"plasma_frequency_eV": 6.47, "rms_fermi_velocity_1e5_m_per_s": 7.77, "resistivity_times_mean_free_path_1e-16_ohm_m2": 9.38, "lowest_plasma_frequency_eV": 6.46, "highest_plasma_frequency_eV": 6.51, "resistivity_times_mean_free_path_along_best_axis_1e-16_ohm_m2": 9.13, "resistivity_times_mean_free_path_along_worst_axis_1e-16_ohm_m2": 9.51}, "structure": {"cell": {"a": 4.687, "c": 6.686}, "sites": [["Ca", "1a", 0, 0, 0], ["Sc", "1b", 0, 0, 0.5], ["Sc", "1c", 0.5, 0.5, 0], ["Sc", "1d", 0.5, 0.5, 0.5], ["Pt", "4i", 0, 0.5, 0.2671]], "relaxed_in": "r²SCAN", "starting_structure": "a calculated one from the Alexandria database"}, "ground_state": {"method": "r²SCAN", "program": "dft", "energy_above_hull_meV_per_atom": 47, "magnetic_order": "none"}, "notes_on_the_results": {"notes": ["The plasma frequency is 6.46 eV in the ab plane and 6.51 along c, with a root mean square of 6.47. On their own k-mesh, these sums have 0.49 states per eV and atom at the Fermi level.", "The resistivity times λ is 9.51 × 10⁻¹⁶ Ω m² in the ab plane and 9.13 along c, with a harmonic mean of 9.38.", "The remaining notes are on the crystal's structure and ground state.", "Another structure of this formula, one built by analogy with a form of LiSc₃Pt₄, in space group P4/mmm too but with its atoms arranged differently, lies 47 meV per atom below the crystal."]}, "run_times": {"this_property": ["r²SCAN single point with band energies, 2 runs (8 atoms, 294 k-points): 15 s (bands at 60 k-points) and 17 s (bands at 144 k-points) on 4 vCPUs (Intel Xeon).", "r²SCAN single point with band energies, 3 runs (8 atoms, 294 k-points): from 5 s (bands at 354 k-points) to 12 s (bands at 320 k-points) on 16 vCPUs, summing to 24 s.", "BoltzTraP2, band interpolation and Boltzmann transport, 3 runs (8 atoms): from 10 s (5 bands, 144 irreducible k-points) to 11 s (5 bands, 60 irreducible k-points) on 4 vCPUs (Intel Xeon), summing to 31 s.", "Together these used 11 vCPU-minutes."]}}